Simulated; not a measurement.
{"formula": "MgGeO3", "space_group": "Pbca", "property": "point defect", "of": {"defect": "Sb on Ge's site", "site": ["Ge", "8c", 0.0406, 0.7293, 0.6547]}, "method": {"name": "HSE06 supercell at one k-point, with the atoms held where r²SCAN left them after a search in PBEsol, and corrected for its size", "program": "VASP 6.6.1, with our DFT code for the band gap and the permittivities, and pydefect 0.10.1 for the correction", "known_error": "Twenty donors' levels were 0.13 eV from measured ones on average, but the eight deeper than 0.1 eV were 0.3 off and the worst 1.2."}, "notes": ["Charges from +1 to −1 were calculated, in a supercell of 160 atoms whose images lie 10.4 Å apart. There, at one mean-value k-point, away from Γ, VASP relaxed twelve defect structures with PBEsol, and then, with r²SCAN, the best at each charge that the defect held. A relaxation stops, often at its first step in the second functional, once it is predicted to gain under 4 meV more in the first or 8 meV in the second, and that gain is counted. One that runs out of steps may have up to 50 meV left. The size correction (after Kumagai and Oba) uses a static permittivity of 7.6 to 8.0 by axis. Of two sites it is on the one that is lowest at a charge of +1, by 0.14 eV in PBEsol. Its other charges were started only there, and on another site its levels may differ.", "Only the nearest neighbours are listed, so longer bonds may be left out.", "The remaining notes are on the crystal's structure and ground state.", "A real form can lie above another if it is made at high pressure or temperature. DFT can also misrank two forms, as r²SCAN puts rutile above anatase, and hcp Co above bcc.", "The gap in r²SCAN is typically 20 to 30% too narrow, by our tests."], "caution": "Some of these results are doubtful; see the notes after them.", "values": {"host_band_gap_eV": 4.99, "stable_charges": [1, 0, -1], "transition_levels": [{"charges": "+1/0", "above_valence_band_eV": 3.53, "below_conduction_band_eV": 1.46}, {"charges": "0/-1", "above_valence_band_eV": 3.86, "below_conduction_band_eV": 1.14}]}, "structure": {"cell": {"a": 5.344, "b": 18.852, "c": 8.947}, "sites": [["Mg", "8c", 0.1506, 0.1233, 0.1569], ["Mg", "8c", 0.1583, 0.1222, 0.5115], ["Ge", "8c", 0.0406, 0.7293, 0.6547], ["Ge", "8c", 0.1939, 0.0278, 0.8398], ["O", "8c", 0.0195, 0.6791, 0.1596], ["O", "8c", 0.0335, 0.6871, 0.4853], ["O", "8c", 0.1283, 0.5557, 0.678], ["O", "8c", 0.1616, 0.1931, 0.7085], ["O", "8c", 0.1696, 0.5696, 0.988], ["O", "8c", 0.184, 0.5647, 0.3379]], "relaxed_in": "r²SCAN", "starting_structure": "a calculated one from the Materials Project"}, "ground_state": {"method": "r²SCAN", "program": "our DFT code", "energy_above_hull_meV_per_atom": 6, "magnetic_order": "none"}, "notes_on_the_results": {"notes": ["VASP then ran HSE06 on three of the defect's structures and on the perfect cell, with the atoms held. Those are the states that were stable in r²SCAN or might become so, and the hybrid hasn't tested any other charge. The valence-band top is the perfect cell's highest level, moved by r²SCAN's step from its k-point to the true top, and the gap of 5.0 eV is HSE06's by our DFT code.", "As the Fermi level rises through the gap, the defect's charge goes from +1 to 0, then −1. (+1/0) lies 3.53 eV above the valence-band top and 1.46 eV below the conduction-band bottom. (0/−1) lies 3.86 eV above the valence-band top and 1.14 eV below the conduction-band bottom.", "Counting from the valence-band top, the study from r²SCAN's energies, in the same gap, has (+1/0) at 3.41 eV; (0/−1) at 3.85 eV.", "At a charge of +1, it has 4 O at 1.84 to 1.91 Å, where Ge had 4 O at 1.71 to 1.80 Å. At a charge of 0, with one unpaired electron and 88% of the atoms' spin on one Sb and three O, it has 4 O at 1.92 to 2.02 Å, where Ge had 4 O at 1.71 to 1.80 Å, and lies 0.4 Å off the site. At a charge of −1, it has 4 O at 1.97 to 2.13 Å, where Ge had 4 O at 1.71 to 1.80 Å, and lies 0.6 Å off the site.", "HSE06 often makes so wide a gap too narrow, by a few tenths of an eV or, in the widest, by over 2 eV, so levels may lie further from one edge or both than is given, and one just inside the true gap may be missed.", "The remaining notes are on the crystal's structure and ground state.", "The crystal lies 6 meV per atom above another structure of this formula, a measured one (COD 9000963) in space group C2/c."]}, "run_times": {"this_property": ["Our DFT code, r²SCAN single point (80 atoms, 12 k-points): 13 s on 16 vCPUs (AMD EPYC).", "Our DFT code, HSE06 single point (80 atoms, 8 k-points): 3.9 min on 32 vCPUs (AMD EPYC).", "Our DFT code, r²SCAN single point with band energies (80 atoms, 24 k-points, bands at 4 k-points): 32 s on 16 vCPUs (AMD EPYC).", "Our DFT code, r²SCAN DFPT Γ-point phonons, permittivity and Born charges with their ground state (80 atoms, 12 k-points, further k-points of its own for the field's response): 18 min on 16 vCPUs (Intel Xeon).", "pydefect, finite-size charge corrections, 13 runs: 2 to 4 s each on 4 vCPUs (AMD EPYC), summing to 38 s.", "Its runs, timed or not, include those on the perfect crystal, and the semilocal search for the defect's structures."]}}